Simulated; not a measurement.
{"formula": "Sc2AsSe", "space_group": "Pmmn", "property": "orbital make-up of the electronic states", "method": {"name": "r²SCAN, with Löwdin's projections of the states", "program": "our DFT code", "known_error": "In our tests on 61 crystals, our DFT code and VASP agreed within 0.05 eV on a centre and 1 point on a share nine times in ten, but another choice of orbitals often changes a share by 10 to 60% of itself, and typically moves a centre by 0.1 eV, or by 0.3 for an early metal's d and 0.7 for a metal's p."}, "notes": ["Our DFT code projects the states on free atoms' orbitals, made orthogonal by Löwdin's method, and our own script averages over energy, so counts and shares are approximate.", "A shell's centre is the mean energy of the middle 80% of its filled states, over all its element's atoms, and its marks are the means around their 10% and 90% points. Its count includes its share of the bonds, so a formally empty shell has one too.", "Energies are from the Fermi level, and states are counted down to −17 eV. A shell may have gaps between its marks, so its centre is a mean and needn't be a level. Weight in a distant band can pull a mark far out, and the centre too.", "Densities of states are of both spins, and are converged to about 5%, except beside narrow peaks and in dips. Those at the Fermi level are averaged over about 0.1 eV, so beside a steep edge they take in its tail.", "The rest of the states lies in shells that aren't named, such as most elements' outer s, or in no orbital, as between the atoms. Most metals' empty p shells aren't projected on, so their neighbours' counts and shares take in part of that weight.", "The d shell of Sc is wide enough to take in part of the neighbours' states, so its weight in the filled states and at the Fermi level can be too high.", "These states are calculated without spin–orbit coupling, which would split Se 4p."], "values": {"filled_shells": {"Sc 3d": {"electrons_per_atom": 1.9, "centre_eV": -3.31, "lower_mark_eV": null, "upper_mark_eV": -0.4}, "As 4s": {"electrons_per_atom": 1.6, "centre_eV": -11.67, "lower_mark_eV": -12.1, "upper_mark_eV": -10.8}, "As 4p": {"electrons_per_atom": 4.1, "centre_eV": -3.51, "lower_mark_eV": -5.4, "upper_mark_eV": -2.5}, "Se 4p": {"electrons_per_atom": 4.8, "centre_eV": -4.98, "lower_mark_eV": -6.2, "upper_mark_eV": -3.5}}, "states_at_the_fermi_level_per_eV_per_atom": 0.37, "mean_states_per_eV_per_atom_in_ranges_from_the_fermi_level": {"−1.5 to 0 eV": 0.17, "−0.3 to 0 eV": 0.32, "0 to 0.3 eV": 0.49, "0 to 1.5 eV": 0.98}, "shares_at_the_fermi_level_percent": {"Sc 3d": 87, "Se 4p": 4, "As 4p": 3, "the rest": 5}, "states_at_the_fermi_level_per_eV_per_atom_of_its_element": {"Sc 3d": 0.65, "As 4s": 0.003, "As 4p": 0.051, "Se 4p": 0.053}}, "structure": {"origin_choice": 2, "cell": {"a": 3.868, "b": 5.461, "c": 7.762}, "sites": [["Sc", "2a", 0.25, 0.25, 0.1156], ["Sc", "2a", 0.25, 0.25, 0.6396], ["As", "2b", 0.25, 0.75, 0.1253], ["Se", "2b", 0.25, 0.75, 0.6211]], "relaxed_in": "r²SCAN", "starting_structure": "a calculated one from the Alexandria database"}, "ground_state": {"method": "r²SCAN", "program": "our DFT code", "energy_above_hull_meV_per_atom": 9, "magnetic_order": "none"}, "notes_on_the_results": {"notes": ["Part of Sc 3d lies far down, among the s bands, which pull its lower mark down to −8.4 eV, so that isn't given as a value.", "Within 1.5 eV of the Fermi level the density of states, per eV and atom and averaged over about 0.1 eV, is highest (1.78) at the upper end of that range. Within 1.5 eV of the Fermi level it is lowest (0.011) at −1.45 eV.", "The remaining notes are on the crystal's structure and ground state.", "The crystal lies 9 meV per atom above another structure of this formula, one from Alexandria in space group P6_3/mmc."]}, "run_times": {"this_property": ["Our DFT code, r²SCAN single point with density of states (8 atoms, 315 k-points, 1,836-point k-mesh for the density of states): 22 s on 16 vCPUs (AMD EPYC)."]}}